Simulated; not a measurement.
{"formula": "BiInWO6", "space_group": "P-31c", "property": "elastic stiffness", "method": {"name": "r²SCAN, from the stresses under strains of about 1% with the atoms relaxed, at 0 K", "program": "dft", "known_error": "In our tests of r²SCAN on semiconductors and insulators without moments, the bulk modulus was typically 6% from the measured one (167 crystals), and the shear modulus 4%, mostly too high (57)."}, "notes": ["The constants are the independent ones, in Voigt's notation, with x along a and y in the plane of a and b.", "The first three moduli are a polycrystal's, as Hill's means of Reuss's and Voigt's bounds, and they give the sound speeds and the Debye temperature. The hydrostatic bulk modulus is a single crystal's, in the limit of zero pressure. The minimum conductivity is Cahill's estimate of what vibrations alone would carry in the same solid fully disordered, at high temperature, and isn't the crystal's.", "An elastically stable crystal can still have unstable vibrations.", "The values leave out spin–orbit coupling.", "The remaining notes are on the crystal's structure and ground state.", "The gap in r²SCAN is typically 20 to 30% too narrow, by our tests.", "With spin–orbit coupling a gap in r²SCAN is usually too narrow, so it needn't be nearer the real one than the gap without."], "structure": {"cell": {"a": 5.405, "c": 9.709}, "sites": [["Bi", "2b", 0, 0, 0], ["In", "2c", "1/3", "2/3", 0.25], ["W", "2d", "2/3", "1/3", 0.25], ["O", "12i", 0.0318, 0.3796, 0.6382]], "relaxed_in": "r²SCAN", "starting_structure": "a calculated one from the Alexandria database"}, "values": {"bulk_modulus_GPa": 138, "shear_modulus_GPa": 58.6, "young_modulus_GPa": 154, "poisson_ratio": 0.31, "elastically_stable": true, "elastic_constants_GPa": {"C11": 262, "C12": 136, "C13": 96.8, "C33": 141, "C44": 66.6, "C15": 16.7}, "density_g_per_cm3": 8.16, "hydrostatic_bulk_modulus_GPa": 128, "bulk_modulus_bounds_GPa": [128, 147], "shear_modulus_bounds_GPa": [55.7, 61.6], "universal_anisotropy_index": 0.68, "bulk_over_shear_modulus": 2.35, "young_moduli_along_x_y_z_GPa": [163, 163, 94.2], "linear_compressibilities_along_x_y_z_per_TPa": [1.19, 1.19, 5.45], "longitudinal_sound_speed_km_per_s": 5.14, "transverse_sound_speed_km_per_s": 2.68, "mean_sound_speed_km_per_s": 3.0, "debye_temperature_K": 374, "minimum_lattice_thermal_conductivity_W_per_m_K": 1.0}, "ground_state": {"method": "r²SCAN", "program": "dft", "energy_above_hull_meV_per_atom": 86, "magnetic_order": "none"}, "run_times": {"this_property": ["r²SCAN relaxation in a fixed cell for the elastic constants, 5 runs (18 atoms, 75 k-points): from 7 s (1 step) to 17 s (7 steps) on 16 vCPUs (AMD EPYC), summing to 68 s."]}}